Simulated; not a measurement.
{"formula": "NbS4", "space_group": "C2/c", "property": "band gap under pressure", "method": {"name": "r²SCAN+rVV10, from cells of slightly less and more volume with the shape and atoms relaxed, at 0 K", "program": "dft", "known_error": "In our tests of r²SCAN on nine mostly stiff crystals without moments, the gap's dE/d ln V was on average 1.0 eV from the measured one and its dE/dP 7 meV per GPa, though a soft crystal's error per GPa can be many times that."}, "notes": ["Its molecules, chains or layers are only weakly bound to one another, so the modulus, and any slope per GPa, is rough."], "caution": "The crystal's structure or ground state is in some doubt; see the notes after the results.", "values": {"gap_slope_with_pressure_meV_per_GPa": -167, "gap_slope_with_log_volume_eV": 2.94, "least_direct_gap_slope_with_log_volume_eV": 2.85, "hydrostatic_bulk_modulus_GPa": 17.7}, "structure": {"cell": {"a": 13.258, "b": 10.489, "c": 7.012, "beta": 112.76}, "sites": [["Nb", "8f", 0.133, 0.2516, 0.3828], ["S", "8f", 0.0114, 0.1539, 0.0191], ["S", "8f", 0.0301, 0.3488, 0.0362], ["S", "8f", 0.2264, 0.3098, 0.7564], ["S", "8f", 0.2474, 0.4407, 0.5559]], "relaxed_in": "r²SCAN+rVV10", "starting_structure": "a guess, made by putting other elements into another crystal's structure, and relaxing or resizing it with learned potentials"}, "ground_state": {"method": "r²SCAN+rVV10", "program": "dft", "energy_above_hull_meV_per_atom": 16, "band_gap_eV": 1.09, "magnetic_order": "none"}, "notes_on_the_results": {"notes": ["With 2% less and more volume (steps of 0.02 in ln V), and the shape and atoms relaxed, the pressure changes by +0.39 and −0.31 GPa, which is a bulk modulus of 17.7 GPa. Each 1% of volume changes a by 0.25%, b by 0.47% and c by 0.44%, and the angles too.", "The r²SCAN+rVV10 gap changes by −62 meV when squeezed and by +55 meV when stretched, so dE/d ln V is 2.94 eV and dE/dP is −166.6 meV per GPa.", "The least direct gap changes by −59 meV when squeezed and by +55 meV when stretched, so its dE/d ln V is 2.85 eV and its dE/dP is −161.0 meV per GPa.", "The remaining notes are on the crystal's structure and ground state.", "Learned potentials relaxed some other structures of this formula and put them higher, and DFT didn't calculate them, so one may still be lower.", "At its size, the gap in r²SCAN+rVV10 is typically 20 to 40% too narrow, by our tests, and can be under half the real one."]}, "run_times": {"this_property": ["r²SCAN+rVV10 relaxation in a fixed cell, 9 runs (20 atoms, 96 k-points): from 31 s (2 steps) to 82 s (6 steps) on 16 vCPUs, summing to 7.7 min.", "r²SCAN+rVV10 single point with band energies, 3 runs (20 atoms, 24 k-points, bands at 51 k-points): 15 to 32 s each on 16 vCPUs, summing to 68 s.", "Together these used 2.3 vCPU-hours."]}}